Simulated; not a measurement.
{"formula": "Bi3ScO6", "space_group": "P2_1/c", "property": "electronic permittivity and Born charges", "method": {"name": "HSE06 perturbation theory, with the ions held, on the structure from r²SCAN", "program": "dft", "known_error": "In our tests of HSE06 on 19 crystals without moments, the electronic permittivity was typically 2% from the measured one, and at worst 35% too low."}, "notes": ["The indices and the reflectance, at normal incidence, hold well below the gap and above the vibrations, and the polarisability is by Clausius and Mossotti's relation. A single permittivity is a mean over directions, and the single index and the reflectance follow from the mean electronic permittivity. The principal indices are listed lowest first, and the birefringence is their spread.", "Tensors have x along a and y in the plane of a and b, and a Born tensor is that of the atom at its site's listed position, with a row for each direction of the field. An element's sites are numbered in the structure's order.", "The structure's stability wasn't tested in HSE06.", "The values leave out spin–orbit coupling.", "The remaining notes are on the crystal's structure and ground state.", "With spin–orbit coupling a gap in r²SCAN is usually too narrow, so it needn't be nearer the real one than the gap without."], "caution": "The crystal's structure or ground state is in some doubt; see the notes after the results.", "values": {"electronic_permittivity": 5.84, "refractive_index": 2.42, "principal_refractive_indices": [2.404, 2.406, 2.442], "birefringence": 0.039, "reflectance_below_the_gap": 0.172, "electronic_polarisability_Å3_per_formula_unit": 21.6, "electronic_permittivity_tensor": [[5.96, 0, -0.01], [0, 5.78, 0], [-0.01, 0, 5.79]], "born_charges_e": [{"site": "Bi1", "mean": 4.95, "tensor": [[4.91, -0.02, 0.35], [0.38, 5.25, 0.51], [-0.27, 0.2, 4.69]]}, {"site": "Bi2", "mean": 4.27, "tensor": [[4.46, 0.72, -0.13], [0.42, 4.02, -0.05], [0.24, -0.29, 4.34]]}, {"site": "Sc", "mean": 4.33, "tensor": [[4.34, 0.3, -0.08], [0.12, 4.51, -0.05], [-0.01, -0.04, 4.14]]}, {"site": "O1", "mean": -3.02, "tensor": [[-2.67, 0.26, -0.19], [0.32, -3.59, -0.49], [-0.15, -0.8, -2.8]]}, {"site": "O2", "mean": -2.99, "tensor": [[-2.95, -0.22, 0.42], [-0.32, -3.32, -0.35], [0.42, -0.68, -2.7]]}, {"site": "O3", "mean": -2.9, "tensor": [[-3.46, 0.52, -0.24], [0.65, -1.99, -0.07], [-0.37, 0, -3.25]]}]}, "structure": {"cell": {"a": 5.677, "b": 6.205, "c": 10, "beta": 123.83}, "sites": [["Bi", "2a", 0, 0, 0], ["Bi", "4e", 0.2321, 0.0329, 0.7446], ["Sc", "2d", 0.5, 0, 0.5], ["O", "4e", 0.1209, 0.1641, 0.4425], ["O", "4e", 0.2793, 0.6994, 0.4275], ["O", "4e", 0.4105, 0.0567, 0.2653]], "relaxed_in": "r²SCAN", "starting_structure": "a calculated one from the Alexandria database"}, "ground_state": {"method": "r²SCAN", "program": "dft", "energy_above_hull_meV_per_atom": 72, "magnetic_order": "none"}, "notes_on_the_results": {"notes": ["The remaining notes are on the crystal's structure and ground state.", "Another structure of this formula, one from Alexandria in space group R-3, lies 13 meV per atom below the crystal.", "Without spin–orbit coupling, a wide gap in r²SCAN of an oxide of Bi is typically within about 10% of the measured edge of absorption."]}, "run_times": {"this_property": ["HSE06 single point (20 atoms, 18 k-points): 14 s on 16 vCPUs (AMD EPYC).", "HSE06 DFPT permittivity and Born charges with their ground state (20 atoms, 18 k-points, further k-points of its own for the field's response): 84 s on 16 vCPUs (AMD EPYC).", "Together these used 26 vCPU-minutes."]}}